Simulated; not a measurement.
{"formula": "La5Sn", "space_group": "C2/m", "property": "Mössbauer parameters", "of": {"nucleus": "119Sn"}, "method": {"name": "r²SCAN", "program": "dft", "known_error": "In our tests its isomer shifts missed 27 measured ones by 0.12 mm/s on average, and its splittings were typically a quarter off, and too large for tin(II)."}, "notes": ["The parameters are for atoms at rest. Velocities are for the γ ray of 23.87 keV. The splitting has the sign of eQVzz, for the excited level's tabulated quadrupole moment Q of −132 mb (Stone, IAEA, INDC(NDS)-0833, 2021).", "The isomer shift is against CaSnO₃ or SnO₂, from the density at the nucleus by a straight line that is fitted to the measured shifts of 27 sites. How well it ranks similar crystals hasn't been tested.", "Spin–orbit coupling is left out, which can move the gradients at and beside Sn. In our tests it moved some heavy elements' by next to nothing, and Bi's in Bi₂Se₃ by over half."], "structure": {"cell": {"a": 11.623, "b": 4.947, "c": 7.395, "beta": 107.89}, "sites": [["La", "2a", 0, 0, 0], ["La", "4i", 0.3137, 0, 0.6458], ["La", "4i", 0.3546, 0, 0.1729], ["Sn", "2c", 0, 0, 0.5]], "relaxed_in": "r²SCAN", "starting_structure": "a calculated one from the Alexandria database"}, "values": {"sites": {"Sn": {"isomer_shift_mm_per_s": 1.82, "quadrupole_splitting_mm_per_s": -0.31, "Vzz_1e21_V_per_m2": 3.48, "asymmetry": 0.63, "Vzz_axis": "at 66° to its shortest bond (to La)"}}}, "ground_state": {"method": "r²SCAN", "program": "dft", "energy_above_hull_meV_per_atom": 54, "magnetic_order": "none"}, "notes_on_the_results": {"notes": ["By Löwdin's projections, Sn's valence shell holds 1.38 s and 2.94 p electrons, of which the p orbital along the axis of Vzz holds 0.97 electrons, and the two across it 0.99 each on average. These counts move charge from anions to cations, so they compare only between sites with like neighbours, and to about 0.03 electron. In our tests an imbalance of under 0.2 electron followed the gradient poorly. In a few test crystals an s electron was worth about +3.6 mm/s of shift, and a p electron −0.4."]}, "run_times": {"this_property": ["r²SCAN single point with electric field gradients, 2 runs (6 atoms): 20 s (972 k-points) and 42 s (1,944 k-points) on 16 vCPUs (Intel Xeon).", "r²SCAN single point (6 atoms, 480 k-points): 56 s on 4 vCPUs (Intel Xeon).", "Together these used 20 vCPU-minutes."]}}